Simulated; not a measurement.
{"formula": "SiC", "crystal": "3C-SiC", "space_group": "F-43m", "property": "how much a point defect lowers the lattice thermal conductivity", "of": {"defect": "V on C's site", "site": "4c (0.25, 0.25, 0.25)", "charge": 1, "unpaired_electrons": 2, "guest's_distance_from_that_site_in_r²SCAN_Å": 1.31, "masses_amu": {"V": 50.9, "C": 12.0}, "1e20_per_cm3_as_percent_of_the_atoms": 0.1}, "series": ["Defects on C's site in 3C-SiC, at a charge of +1, as scatterers of heat", "V on C's site in 3C-SiC, at each charge, as a scatterer of heat", "V on C's site in different crystals, at a charge of +1, as a scatterer of heat"], "method": {"programs": "VASP 6.6.1 for the forces, phono3py 4.13 for three-phonon scattering and the Boltzmann equation, FourPhonon 1.3 for four-phonon scattering, and our own scripts for the sum over the three lowest branches, isotope scattering (by Tamura's formula), relaxations, force constants and T-matrix", "steps": ["The defect's spin and starting structure were taken from a separate search of ours in VASP, among several structures. By that search's energies in r²SCAN, set against HSE06's band edges, this is its stable charge for Fermi levels from 1.33 to 1.87 eV above the valence-band top, in a gap of 2.23 eV.", "It was relaxed in r²SCAN in supercells of 64 and 216 sites, and from r²SCAN's structure in HSE06 and in PBEsol in 64, each at that method's own lattice constants, in a uniform background charge, with its spin held. Since one k-point can distort a defect in the small supercell, r²SCAN relaxed it there with 4 symmetric ones, and the force that one alone then leaves was taken out of the other two methods' relaxations. Its distances and stretching constants are given for the large supercell in r²SCAN, and for the small one in the other two. ", "In each of those, force constants were calculated for the guest and its first neighbours, and for any far-moved or spin-bearing atoms and their neighbours, by moves of ±0.02 Å, with symmetry used for equivalent atoms. In r²SCAN's small supercell that was done for the nearest 20 atoms, out to about the second neighbours, and every method takes the outer ones' part from there. HSE06 and PBEsol take the change from the small supercell to the large one from r²SCAN. Further out, to about 8 Å, the change in the force constants comes from the defect's strain and the pure crystal's third-order constants.", "Each phonon's rate of scattering is the T-matrix's, which holds to all orders for one defect in an endless crystal (after Mingo and others, 2010). It's averaged over the defect's orientations, multiplied by the concentration, and added to the phonon's other rates. A rate that is given for a frequency is a weighted mean over the phonons within about 12% of it, each scaled to it as the fourth power (or within about 20% and as the square, for the pure crystal's). So near a sharp resonance it can be far from the rate at that very frequency. Mass and bonds interfere, so their separate parts don't add up to the whole. A resonance here is a frequency at which one scattering channel's phase shift rises through an odd multiple of π/2, where that channel scatters as strongly as it can. It may be sharp or very broad, and is counted only if the shift goes on by at least 0.1π before it falls back. The shifts are found with the crystal's spectrum smoothed over about 0.2% of its highest frequency, so a resonance that needs a sharper feature of that spectrum, such as a flat band's edge, isn't counted. In 200 tests on coarser grids of frequencies and wavevectors, 96% gave the same result within 3%. In the others the lowest resonance moved by up to 60%, or was found on only one grid.", "The pure crystal was relaxed in each method, at 0 K and with no thermal expansion. HSE06's was relaxed in r²SCAN with the hybrid's change in the forces and stress added, as found in a supercell of 64 atoms.", "Its harmonic force constants come from moving each atom by ±0.02 Å, in r²SCAN in a supercell of 216 atoms. HSE06's and PBEsol's are those, plus the method's own difference from r²SCAN in 64 atoms. Each supercell has one k-point, away from Γ, and a cutoff of 420 eV. The dipoles' long-range part has VASP's Born charges in PBEsol, and the electronic permittivity in r²SCAN from our DFT code. It's multiplied by 1.02 in HSE06 and 0.92 in PBEsol, as fitted to their distant force constants.", "Its third- and fourth-order constants were fitted to the forces in small, randomly shaken supercells, in r²SCAN and in PBEsol. HSE06 has no fit of its own. It takes r²SCAN's, with the third order multiplied by 1.02, the ratio of the two methods' cubic forces in one shaken supercell.", "The conductivity is the lattice's alone, with three-phonon, four-phonon and natural isotope scattering, and is a mean over directions unless one is named. Relaxation times were summed over a mesh of 29,791 wavevectors, except in the three lowest branches, which our own script summed over 6,000 distinct ones that crowd towards Γ. There the three- and four-phonon rates are interpolated, with the three-phonon ones near Γ calculated on meshes two and four times as fine. For longer waves than were calculated, both are taken to fall as the square of the frequency. What the full solution of the Boltzmann equation adds to the relaxation times' result was taken from a mesh of 9,261 wavevectors, and the tunnelling between branches was added."], "known_error": "This method missed our pass mark against measurements at 300 K. For 11 impurities that give few free carriers, r²SCAN's added thermal resistivity is typically off by a factor of 1.6, either way, where the mark was 1.5. The worst three are off by 2.5 to 3, and the conductivity itself typically by 22%. Of 21 pairs of their samples that differ clearly, 15 are in the right order. A twelfth impurity gave no result. It's much worse for dopants that give free carriers. For five in Si, 3C-SiC and GaN, the measured added resistivity is typically four times r²SCAN's, and can be far more, probably because the carriers' own scattering is left out. So these values aren't those of a crystal with that many free carriers. The change in the force constants is cut off beyond the nearest atoms, in every method alike. Against r²SCAN's own forces for a frozen sound wave, on ten dopants, that put the bonds' part of the scattering off by about 10% in the middle of the acoustic band, and by a typical factor of 1.5 (2.7 at worst) at the lowest frequencies tested, either way. Against published calculations of 12 defects, r²SCAN's added resistivity is within 40% for nine. For three shallow dopants it's about two to four times smaller than theirs, which we haven't explained."}, "results": {"r²SCAN": {"mean_conductivity_at_300_K_without_free_carriers_W_per_m_K": {"pure": 477, "1e17 per cm³": 473, "1e18 per cm³": 444, "1e19 per cm³": 320, "1e20 per cm³": 142, "1e21 per cm³": 42.4}, "defects_per_cm3_that_lower_it_by": {"a tenth": 1.6e+18, "half": 2.7e+19}, "with_1e20_defects_per_cm3": {"fall_at_300_K_percent": 70, "added_thermal_resistivity_at_300_K_m_K_per_kW": 4.9, "conductivity_at_300_K_with_part_of_the_scattering_W_per_m_K": {"the change of mass alone": 267, "the change of the bonds alone": 155}, "other_conductivities_W_per_m_K": {"at 200 K": {"pure": 921, "with_defects": 193}, "at 400 K": {"pure": 317, "with_defects": 117}, "at 600 K": {"pure": 190, "with_defects": 88.2}, "with boundaries that limit free paths to 20 nm, at 300 K": {"pure": 37.9, "with_defects": 25.1}, "with boundaries that limit free paths to 100 nm, at 300 K": {"pure": 115, "with_defects": 46.1}, "with boundaries that limit free paths to 1000 nm, at 300 K": {"pure": 282, "with_defects": 68.1}}, "below_which_half_of_the_heat_is_carried_by_relaxation_times_at_300_K": {"frequency_THz": {"pure": 5.7}, "free_path_nm": {"pure": 470}}, "mean_scattering_rates_of_phonons_at_300_K_per_ns": {"2 THz": {"by_the_defects": 1.2, "by_their_mass_alone": 0.14, "by_their_bonds_alone": 0.9, "in_the_pure_crystal": 1.9}, "3 THz": {"by_the_defects": 18, "by_their_mass_alone": 0.82, "by_their_bonds_alone": 9.0, "in_the_pure_crystal": 9.2}, "4 THz": {"by_the_defects": 280, "by_their_mass_alone": 3.4, "by_their_bonds_alone": 190, "in_the_pure_crystal": 8.1}, "6 THz": {"by_the_defects": 150, "by_their_mass_alone": 40, "by_their_bonds_alone": 170, "in_the_pure_crystal": 25}, "8 THz": {"by_the_defects": 230, "by_their_mass_alone": 110, "by_their_bonds_alone": 200, "in_the_pure_crystal": 28}, "12 THz": {"by_the_defects": 170, "by_their_mass_alone": 41, "by_their_bonds_alone": 160, "in_the_pure_crystal": 100}}}, "lowest_resonance": {"frequency_THz": 3.8}, "the_guest's_neighbours": [{"to": "2 C", "distance_Å": 2.15, "stretching_constant_eV_per_Å2": 6.2}, {"to": "1 C", "distance_Å": 2.18, "stretching_constant_eV_per_Å2": 6.0}, {"to": "1 Si", "distance_Å": 2.22, "stretching_constant_eV_per_Å2": 14.0}, {"to": "2 Si", "distance_Å": 2.23, "stretching_constant_eV_per_Å2": 15.3}, {"to": "1 Si", "distance_Å": 2.99, "stretching_constant_eV_per_Å2": -1.1}], "C's_neighbours_in_the_pure_crystal": [{"to": "4 Si", "distance_Å": 1.89, "stretching_constant_eV_per_Å2": 10.0}], "principal_stiffnesses_against_moving_that_atom_alone_eV_per_Å2": {"V": [12.3, 28.8, 31.5], "C in the pure crystal": [25.4, 25.4, 25.4]}}, "HSE06": {"mean_conductivity_at_300_K_without_free_carriers_W_per_m_K": {"pure": 517, "1e17 per cm³": 513, "1e18 per cm³": 481, "1e19 per cm³": 337, "1e20 per cm³": 137, "1e21 per cm³": 38.5}, "defects_per_cm3_that_lower_it_by": {"a tenth": 1.5e+18, "half": 2.3e+19}, "with_1e20_defects_per_cm3": {"fall_at_300_K_percent": 73, "added_thermal_resistivity_at_300_K_m_K_per_kW": 5.3, "conductivity_at_300_K_with_part_of_the_scattering_W_per_m_K": {"the change of mass alone": 282, "the change of the bonds alone": 150}, "other_conductivities_W_per_m_K": {"at 200 K": {"pure": 986, "with_defects": 179}, "at 400 K": {"pure": 344, "with_defects": 115}, "at 600 K": {"pure": 207, "with_defects": 89.6}, "with boundaries that limit free paths to 20 nm, at 300 K": {"pure": 39.1, "with_defects": 25.8}, "with boundaries that limit free paths to 100 nm, at 300 K": {"pure": 121, "with_defects": 47.7}, "with boundaries that limit free paths to 1000 nm, at 300 K": {"pure": 305, "with_defects": 68.9}}, "below_which_half_of_the_heat_is_carried_by_relaxation_times_at_300_K": {"frequency_THz": {"pure": 5.8}, "free_path_nm": {"pure": 510}}, "mean_scattering_rates_of_phonons_at_300_K_per_ns": {"2 THz": {"by_the_defects": 1.8, "by_their_mass_alone": 0.14, "by_their_bonds_alone": 1.3, "in_the_pure_crystal": 1.9}, "3 THz": {"by_the_defects": 87, "by_their_mass_alone": 0.83, "by_their_bonds_alone": 22, "in_the_pure_crystal": 8.5}, "4 THz": {"by_the_defects": 120, "by_their_mass_alone": 3.4, "by_their_bonds_alone": 250, "in_the_pure_crystal": 7.4}, "6 THz": {"by_the_defects": 150, "by_their_mass_alone": 40, "by_their_bonds_alone": 170, "in_the_pure_crystal": 22}, "8 THz": {"by_the_defects": 230, "by_their_mass_alone": 110, "by_their_bonds_alone": 210, "in_the_pure_crystal": 28}, "12 THz": {"by_the_defects": 170, "by_their_mass_alone": 40, "by_their_bonds_alone": 160, "in_the_pure_crystal": 91}}}, "lowest_resonance": {"frequency_THz": 3.4}, "the_guest's_neighbours": [{"to": "2 C", "distance_Å": 2.13, "stretching_constant_eV_per_Å2": 6.1}, {"to": "1 C", "distance_Å": 2.17, "stretching_constant_eV_per_Å2": 6.0}, {"to": "1 Si", "distance_Å": 2.21, "stretching_constant_eV_per_Å2": 14.6}, {"to": "2 Si", "distance_Å": 2.22, "stretching_constant_eV_per_Å2": 16.7}, {"to": "1 Si", "distance_Å": 3.0}], "C's_neighbours_in_the_pure_crystal": [{"to": "4 Si", "distance_Å": 1.88, "stretching_constant_eV_per_Å2": 10.5}], "principal_stiffnesses_against_moving_that_atom_alone_eV_per_Å2": {"V": [12.3, 29.3, 31.4], "C in the pure crystal": [26.1, 26.1, 26.1]}}, "PBEsol": {"mean_conductivity_at_300_K_without_free_carriers_W_per_m_K": {"pure": 463, "1e17 per cm³": 460, "1e18 per cm³": 439, "1e19 per cm³": 321, "1e20 per cm³": 128, "1e21 per cm³": 36.2}, "defects_per_cm3_that_lower_it_by": {"a tenth": 2.1e+18, "half": 2.7e+19}, "with_1e20_defects_per_cm3": {"fall_at_300_K_percent": 72, "added_thermal_resistivity_at_300_K_m_K_per_kW": 5.7, "conductivity_at_300_K_with_part_of_the_scattering_W_per_m_K": {"the change of mass alone": 256, "the change of the bonds alone": 139}, "other_conductivities_W_per_m_K": {"at 200 K": {"pure": 892, "with_defects": 167}, "at 400 K": {"pure": 306, "with_defects": 107}, "at 600 K": {"pure": 182, "with_defects": 82.9}, "with boundaries that limit free paths to 20 nm, at 300 K": {"pure": 37.5, "with_defects": 24.5}, "with boundaries that limit free paths to 100 nm, at 300 K": {"pure": 113, "with_defects": 45.4}, "with boundaries that limit free paths to 1000 nm, at 300 K": {"pure": 279, "with_defects": 68.1}}, "below_which_half_of_the_heat_is_carried_by_relaxation_times_at_300_K": {"frequency_THz": {"pure": 5.5}, "free_path_nm": {"pure": 510}}, "mean_scattering_rates_of_phonons_at_300_K_per_ns": {"2 THz": {"by_the_defects": 2.3, "by_their_mass_alone": 0.16, "by_their_bonds_alone": 1.3, "in_the_pure_crystal": 2.6}, "3 THz": {"by_the_defects": 250, "by_their_mass_alone": 0.99, "by_their_bonds_alone": 16, "in_the_pure_crystal": 8.7}, "4 THz": {"by_the_defects": 41, "by_their_mass_alone": 4.2, "by_their_bonds_alone": 240, "in_the_pure_crystal": 7.2}, "6 THz": {"by_the_defects": 210, "by_their_mass_alone": 55, "by_their_bonds_alone": 160, "in_the_pure_crystal": 25}, "8 THz": {"by_the_defects": 210, "by_their_mass_alone": 89, "by_their_bonds_alone": 190, "in_the_pure_crystal": 32}, "12 THz": {"by_the_defects": 210, "by_their_mass_alone": 42, "by_their_bonds_alone": 190, "in_the_pure_crystal": 100}}}, "lowest_resonance": {"frequency_THz": 3.2}, "the_guest's_neighbours": [{"to": "1 C", "distance_Å": 2.04, "stretching_constant_eV_per_Å2": 8.1}, {"to": "2 C", "distance_Å": 2.09, "stretching_constant_eV_per_Å2": 7.2}, {"to": "3 Si", "distance_Å": 2.26, "stretching_constant_eV_per_Å2": 12.7}, {"to": "2 Si", "distance_Å": 2.5, "stretching_constant_eV_per_Å2": 5.5}, {"to": "1 Si", "distance_Å": 3.22, "stretching_constant_eV_per_Å2": -2.3}], "C's_neighbours_in_the_pure_crystal": [{"to": "4 Si", "distance_Å": 1.89, "stretching_constant_eV_per_Å2": 10.1}], "principal_stiffnesses_against_moving_that_atom_alone_eV_per_Å2": {"V": [11.9, 30.0, 30.5], "C in the pure crystal": [24.3, 24.3, 24.3]}}}, "structure": {"host": {"cell_in_Å": {"r²SCAN": {"a": 4.354}, "HSE06": {"a": 4.344}, "PBEsol": {"a": 4.358}}, "sites_in_r²SCAN": [["Si", "4a", 0.0, 0.0, 0.0], ["C", "4c", 0.25, 0.25, 0.25]], "starting_structure": "a measured one from the Crystallography Open Database"}, "the_guest's_place_in_r²SCAN_as_fractions_of_the_cell": [0.419, 0.068, 0.081], "nearby_atoms_in_r²SCAN_in_Å_from_the_guest_with_x_along_a_and_y_in_the_plane_of_a_and_b": [["V", 0.0, 0.0, 0.0], ["C", 1.44, -1.39, 0.77], ["C", -0.77, -1.39, -1.44], ["C", 1.43, 0.8, -1.43], ["Si", 0.41, 2.15, -0.41], ["Si", -2.15, -0.36, -0.47], ["Si", 0.47, -0.36, 2.15], ["Si", 0.34, -2.55, -0.34], ["Si", 2.58, -0.28, -0.34], ["Si", 0.34, -0.28, -2.58], ["Si", -1.7, 1.76, 1.7]]}, "notes": {"on all the methods": ["These values are for this defect alone, spread at random, with no clusters or precipitates. The higher concentrations may be far more than the crystal can dissolve.", "A charged defect comes with free carriers or with other defects that balance its charge, and their own scattering is left out, as is any heat that carriers conduct. For a shallow dopant, the free carriers can scatter more than the dopant does.", "The charge's pull on the ions is included only within the supercell. In 16 tests in r²SCAN, carrying it on to 11 Å by Coulomb's law typically raised the added resistivity by about 10% (from −4 to +21%), so it's probably a little low here, unless other charges screen that pull. The rates at the lowest frequencies typically rose by half, and at most nearly threefold, while some others fell. In 56 more tests it moved the lowest resonance by over 10% in about a tenth, and at most by a factor of two.", "Scattering by the defect's spin, or by its hopping between equivalent distortions, is left out.", "In r²SCAN the guest has moved 1.3 Å off the site of the C that it replaces, so it isn't a plain substitution, and is more like an interstitial beside a vacancy.", "Spin–orbit coupling is left out.", "In r²SCAN, the added resistivity at 1e20 per cm³ changes by 7.4% without the finest mesh of wavevectors, by relaxation times, and by 5.7% if the second neighbours' own force constants come from the strain alone.", "The pure crystal's own force constants and scattering rates were calculated once beforehand, in 93 core-hours, which the runs below leave out.", "VASP prints its BRMIX warning once in a charged cell's first, rough run, since that starts from neutral atoms' density. That one is harmless."], "on PBEsol": ["Its highest filled level lies only 0.20 eV below the lowest empty one of that spin. The force constants are sensitive to that gap, and phonons may also scatter by exciting the electrons, which is left out."]}, "run_times": ["r²SCAN relaxation in VASP, 3 runs (64 to 216 atoms): 923 to 1,849 s each on 32 vCPUs (AMD EPYC).", "r²SCAN relaxation in VASP (64 atoms): 113 s on 16 vCPUs (AMD EPYC).", "r²SCAN force constants in VASP, 3 runs (64 atoms): 351 to 2,586 s each on 16 vCPUs (AMD EPYC, Intel Xeon).", "the change in the force constants, and the supercell's stability, 8 runs: 2 s each on 4 vCPUs (AMD EPYC).", "r²SCAN force constants in VASP, 8 runs (216 atoms): 1,862 to 3,307 s each on 32 vCPUs (AMD EPYC, Intel Xeon).", "the T-matrix, and the Boltzmann equation in phono3py, 3 runs: 285 to 494 s each on 16 vCPUs (AMD EPYC, Intel Xeon).", "the scattering's phase shifts, for any resonances, 3 runs: 61 to 70 s each on 16 vCPUs (AMD EPYC, Intel Xeon).", "HSE06 relaxation in VASP (64 atoms): 522 s on 16 vCPUs (Intel Xeon).", "HSE06 single point, with the orbitals' phases, in VASP (64 atoms): 231 s on 16 vCPUs (AMD EPYC).", "HSE06 force constants in VASP, 2 runs (64 atoms): 5,429 to 10,216 s each on 16 vCPUs (AMD EPYC).", "PBEsol relaxation in VASP, 2 runs (64 atoms): 68 to 432 s each on 16 vCPUs (AMD EPYC, Intel Xeon).", "PBEsol force constants in VASP (64 atoms): 771 s on 16 vCPUs (AMD EPYC)."]}